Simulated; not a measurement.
{"formula": "Cs2Ca2P6O18·2H2O", "space_group": "P2_1/c", "property": "elastic stiffness", "method": {"name": "r²SCAN, from the stresses under strains of about 1% with the atoms relaxed, at 0 K", "program": "dft", "known_error": "In our tests of r²SCAN on semiconductors and insulators without moments, the bulk modulus was typically 6% from the measured one (167 crystals), and the shear modulus 4%, mostly too high (57)."}, "notes": ["The constants are the independent ones, in Voigt's notation, with x along a and y in the plane of a and b.", "The first three moduli are a polycrystal's, as Hill's means of Reuss's and Voigt's bounds, and they give the sound speeds and the Debye temperature. The hydrostatic bulk modulus is a single crystal's, in the limit of zero pressure. The minimum conductivity is Cahill's estimate of what vibrations alone would carry in the same solid fully disordered, at high temperature, and isn't the crystal's.", "An elastically stable crystal can still have unstable vibrations.", "The remaining notes are on the crystal's structure and ground state.", "The gap in r²SCAN is typically 20 to 30% too narrow, by our tests."], "values": {"bulk_modulus_GPa": 32.2, "shear_modulus_GPa": 15.6, "young_modulus_GPa": 40.3, "poisson_ratio": 0.29, "elastically_stable": true, "elastic_constants_GPa": {"C11": 59.7, "C12": 25.1, "C13": 21.7, "C22": 53.5, "C23": 16.7, "C33": 54.2, "C44": 11.9, "C55": 19.9, "C66": 13.7, "C15": 0.3, "C25": 3.1, "C35": 5.7, "C46": -0.3}, "density_g_per_cm3": 2.88, "hydrostatic_bulk_modulus_GPa": 31.8, "bulk_modulus_bounds_GPa": [31.8, 32.7], "shear_modulus_bounds_GPa": [15.2, 16.0], "universal_anisotropy_index": 0.3, "bulk_over_shear_modulus": 2.06, "young_moduli_along_x_y_z_GPa": [43.7, 41.5, 43.7], "linear_compressibilities_along_x_y_z_per_TPa": [7.33, 11.7, 12.5], "longitudinal_sound_speed_km_per_s": 4.29, "transverse_sound_speed_km_per_s": 2.33, "mean_sound_speed_km_per_s": 2.6, "debye_temperature_K": 317, "minimum_lattice_thermal_conductivity_W_per_m_K": 0.84}, "structure": {"cell": {"a": 9.067, "b": 12.355, "c": 9.869, "beta": 116.74}, "sites": [["Cs", "4e", 0.0636, 0.202, 0.045], ["Ca", "4e", 0.4119, 0.604, 0.7252], ["H", "4e", 0.3187, 0.1612, 0.4695], ["H", "4e", 0.4279, 0.2359, 0.0003], ["P", "4e", 0.1007, 0.5212, 0.8417], ["P", "4e", 0.2622, 0.0147, 0.8573], ["P", "4e", 0.3184, 0.6144, 0.1372], ["O", "4e", 0.089, 0.0616, 0.732], ["O", "4e", 0.1138, 0.0987, 0.3449], ["O", "4e", 0.1482, 0.5663, 0.009], ["O", "4e", 0.1853, 0.5864, 0.7703], ["O", "4e", 0.244, 0.5153, 0.4951], ["O", "4e", 0.2858, 0.5955, 0.2832], ["O", "4e", 0.318, 0.7331, 0.1152], ["O", "4e", 0.3873, 0.0971, 0.8673], ["O", "4e", 0.4022, 0.2046, 0.5505], ["O", "4e", 0.46, 0.5486, 0.1478]], "relaxed_in": "r²SCAN", "starting_structure": "a calculated one from the Materials Project"}, "ground_state": {"method": "r²SCAN", "program": "dft", "energy_above_hull_meV_per_atom": 19, "magnetic_order": "none"}, "run_times": {"this_property": ["r²SCAN relaxation in a fixed cell for the elastic constants, 9 runs (68 atoms, 24 k-points): from 67 s (10 steps) to 3.4 min (9 steps) on 16 vCPUs, summing to 20 min."]}}